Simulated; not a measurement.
{"formula": "Ca6Al2N", "space_group": "I4/mmm", "property": "magnetic ground state among collinear orders", "method": {"name": "r²SCAN", "program": "dft", "known_error": "On metals with no moment on V to Ni or in an f shell in our tests, it told rightly whether a magnet has a net moment or is an antiferromagnet in 4 of 7, gave moments to 7 of 18 that have no magnetic order, and made weak magnets' moments several times too large. Its competing phases and elements may have used any of our builds. Put on one zero, their energies agreed within 0.13 meV per atom in nine of ten, but about one magnetic run in fifty ended in another state."}, "notes": ["The moments are spins alone, and a site's is that within a sphere whose radius is about 0.4 of its atom's shortest bond.", "A label such as Ca1 counts that element's sites, in the structure's order.", "The polarisation is averaged over about 0.1 eV.", "r²SCAN can give a metal moments that are too large, or that the real one lacks, and can choose the wrong order."], "caution": "Some of these results are doubtful; see the notes after them.", "values": {"magnetic_order": "ferromagnetic", "kind_of_order_is_decided_in_this_method": false, "net_moment_μB_per_formula_unit": 1.66, "magnetisation_T": 0.078, "site_moments_μB": {"Ca1": 0.03, "Ca2": 0.03, "Al": 0.16}, "spin_polarisation_at_fermi_level_percent": 16, "list_of_orders": [{"order": "parallel spins", "energy_meV_per_magnetic_atom": 0}, {"order": "no moments", "energy_meV_per_magnetic_atom": 86}]}, "structure": {"cell": {"a": 6.997, "c": 10.059}, "sites": [["Ca", "4e", 0, 0, 0.2364], ["Ca", "8h", 0.2389, 0.2389, 0], ["Al", "4d", 0, 0.5, 0.25], ["N", "2a", 0, 0, 0]], "relaxed_in": "r²SCAN", "starting_structure": "a calculated one from the Alexandria database"}, "ground_state": {"method": "r²SCAN", "program": "dft", "energy_above_hull_meV_per_atom": 6}, "notes_on_the_results": {"notes": ["A rougher run with slight opposed spins ended close enough in energy to parallel spins that those may not be the lowest, so the kind of order isn't decided.", "By their coarse meshes of k-points, the list's energies can be several meV off.", "This is the lowest state found from nine collinear starts. The list's distances and energies, per Al, are from rougher runs with fewer k-points, on the structure relaxed from parallel spins. With the two compared states relaxed and with the full k-points, the best other state lies 72 meV per Al higher. Most of the moment lies outside the spheres of the atoms that count as magnetic, so these energies aren't couplings between those atoms' spins. One rougher run, whose opposed spins are slight within the atomic spheres, ended 26 meV per Al above parallel spins, and isn't counted among the other states. So parallel spins may lead by less or not at all."]}}